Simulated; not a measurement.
{"material": "amorphous Ta₂Zr₂O₉ on 4H-SiC", "family": "amorphous insulators on GaN and silicon carbide", "design": {"channel": "4H-SiC", "host": "Zr", "guest": "Ta", "share": 0.5, "nitrogen": 0}, "what": "one cell of amorphous Ta₂Zr₂O₉", "formula": "Ta16Zr16O72", "method": "Quenched from the melt with the learned potential PET-MAD, which also gave the vibrations, and relaxed with its cell in r²SCAN (our DFT code). The gap with vibrations is from one snapshot, so its difference from the gap at rest is noisy. A gap is at Γ. It passes over one filled level for every 20 anions, and up to as many empty ones that are spread over fewer than ten atoms. The optical permittivity is from r²SCAN in VASP.", "check_against_measurements": {"summary": "Barriers for holes were compared with 18 photoemission values from three groups, mostly of simple oxides on GaN. A change of insulator within one group's values was 0.63 eV off, against 1.03 eV for predicting no change, but among the metal oxides alone it was hardly better than predicting no change. Barriers for electrons failed the same check (1.6 eV off, no better than no change), and oxynitrides, the interface's own dipole and the other properties are unchecked.", "properties": {"barrier for holes": {"bar": "missed, with an error in a change of 0.63 eV, where 0.5 was allowed and predicting no change gives 1.03", "least_change_taken_as_resolved": "0.65 eV"}}, "failed": {"barrier for electrons": "an error in a change of 1.63 eV, against a bar of 0.50 and 1.60 for predicting no change"}}, "known_limit": "Against 12 measured cases on GaN and SiC, ten of this method's conduction edges were within about 0.8 eV, as often high as low. MgO's was about 3 eV too low, and that of an oxide of Al and Ti 1.5 eV too high. So a change in the barrier for electrons between insulators was no better than predicting none.", "caveats": ["By our own rule, a cell is partly crystallised if its cations' strongest Bragg peak is over half a perfect crystal's. Glassy ones have 0.15 to 0.4 of it, and some lie between.", "The hybrid's gaps of these glasses can miss those of real films by about 2 eV either way. Silica's is 9.9 eV against a measured 8.9 (Afanas'ev and Stesmans, 2000), and MgO's barriers on GaN are 2.3 eV for holes and 0.1 for electrons, against a measured 1.2 and 2.8 (Supardan and colleagues, 2019)."], "quench_ps": 13.8, "partly_crystallised": false, "density_g_cm3": 6.492, "optical_permittivity_zz": 4.305, "gap_ev": {"r2scan": 4.07, "hse06": 5.152, "dielectric_dependent_pbe0": 5.756, "dielectric_dependent_pbe0_with_vibrations": 5.363}, "cations": {"Ta": {"anions_around": 5.875, "median_bond_angstrom": 1.976}, "Zr": {"anions_around": 6.688, "median_bond_angstrom": 2.16}}, "largest_force_left_ev_angstrom": 0.027, "structure_from_learned_potential": {"lattice_angstrom": [[11.232, 0.0, 0.0], [0.0, 11.232, 0.0], [0.0, 0.0, 11.232]], "sites_fractional": [["O", 0.2687, 0.8762, 0.5114], ["Ta", 0.957, 0.961, 0.9737], ["Zr", 0.7288, 0.7649, 0.0787], ["O", 0.5184, 0.974, 0.8744], ["Ta", 0.4968, 0.6243, 0.9505], ["O", 0.072, 0.2986, 0.4611], ["O", 0.8136, 0.8448, 0.4888], ["Ta", 0.4691, 0.0148, 0.0217], ["O", 0.3967, 0.6641, 0.5557], ["O", 0.6629, 0.1876, 0.7752], ["Zr", 0.5392, 0.0073, 0.4649], ["O", 0.7857, 0.4499, 0.7165], ["O", 0.0732, 0.8352, 0.9877], ["O", 0.9121, 0.834, 0.8387], ["O", 0.3043, 0.9865, 0.0518], ["Zr", 0.2524, 0.833, 0.9147], ["O", 0.3292, 0.1671, 0.735], ["O", 0.5227, 0.6728, 0.3459], ["Zr", 0.3001, 0.991, 0.6713], ["O", 0.4955, 0.008, 0.6549], ["O", 0.9414, 0.3159, 0.9361], ["Ta", 0.3812, 0.7658, 0.4283], ["O", 0.4166, 0.7739, 0.9717], ["O", 0.0527, 0.512, 0.0836], ["O", 0.2747, 0.7077, 0.3109], ["O", 0.5526, 0.1613, 0.3271], ["O", 0.0979, 0.535, 0.3647], ["O", 0.9003, 0.2282, 0.668], ["O", 0.4432, 0.9085, 0.3573], ["O", 0.4958, 0.4621, 0.0824], ["Zr", 0.5571, 0.8368, 0.7448], ["Zr", 0.2774, 0.3284, 0.8148], ["Zr", 0.501, 0.2009, 0.6871], ["O", 0.5024, 0.4006, 0.316], ["O", 0.1968, 0.9683, 0.8113], ["O", 0.323, 0.4398, 0.6948], ["O", 0.9185, 0.9926, 0.6327], ["Zr", 0.3293, 0.6133, 0.7214], ["O", 0.0632, 0.7672, 0.4296], ["Ta", 0.433, 0.2825, 0.4155], ["O", 0.943, 0.5636, 0.8294], ["O", 0.6519, 0.7513, 0.9101], ["O", 0.6794, 0.9688, 0.3447], ["O", 0.9753, 0.4739, 0.5919], ["O", 0.0083, 0.6986, 0.2009], ["Zr", 0.6732, 0.7148, 0.4499], ["Ta", 0.7967, 0.4734, 0.5436], ["O", 0.2996, 0.226, 0.2758], ["O", 0.1875, 0.6061, 0.6024], ["Zr", 0.2058, 0.1253, 0.146], ["Ta", 0.0753, 0.3533, 0.0259], ["O", 0.3647, 0.5385, 0.9015], ["Zr", 0.045, 0.6516, 0.9542], ["Zr", 0.9715, 0.3917, 0.7691], ["O", 0.5642, 0.8275, 0.5416], ["Ta", 0.1715, 0.6169, 0.2093], ["O", 0.6013, 0.982, 0.1237], ["O", 0.7859, 0.3395, 0.4683], ["Zr", 0.763, 0.6041, 0.8354], ["O", 0.1804, 0.0066, 0.2774], ["O", 0.9822, 0.0894, 0.4446], ["O", 0.3023, 0.3728, 0.4563], ["O", 0.7187, 0.9393, 0.7314], ["O", 0.6407, 0.5002, 0.9164], ["Zr", 0.5688, 0.3356, 0.9849], ["Ta", 0.8244, 0.0166, 0.4293], ["O", 0.181, 0.6882, 0.832], ["O", 0.0519, 0.0663, 0.0581], ["Ta", 0.8682, 0.8326, 0.6793], ["O", 0.9429, 0.9193, 0.3169], ["O", 0.7102, 0.5164, 0.2454], ["Zr", 0.1802, 0.3594, 0.3273], ["Ta", 0.5577, 0.5377, 0.2348], ["O", 0.2536, 0.4745, 0.204], ["Ta", 0.0458, 0.1919, 0.5774], ["Ta", 0.0542, 0.6089, 0.5201], ["Ta", 0.7914, 0.0959, 0.7256], ["O", 0.3651, 0.8293, 0.745], ["O", 0.0855, 0.2761, 0.1822], ["O", 0.5259, 0.3139, 0.5545], ["O", 0.5721, 0.6703, 0.1098], ["Ta", 0.6684, 0.1173, 0.2168], ["O", 0.6524, 0.5566, 0.5158], ["O", 0.7375, 0.715, 0.6869], ["Zr", 0.1147, 0.9512, 0.4213], ["O", 0.4694, 0.3105, 0.839], ["O", 0.8808, 0.072, 0.8652], ["O", 0.9811, 0.7229, 0.6333], ["O", 0.1277, 0.4366, 0.8748], ["Ta", 0.9176, 0.7538, 0.3258], ["O", 0.5109, 0.6554, 0.7744], ["O", 0.4062, 0.1291, 0.5016], ["O", 0.4647, 0.1755, 0.0327], ["O", 0.117, 0.2801, 0.7094], ["O", 0.2149, 0.2572, 0.9908], ["O", 0.8335, 0.9158, 0.0715], ["O", 0.8148, 0.1291, 0.29], ["O", 0.676, 0.2371, 0.0997], ["O", 0.8676, 0.6209, 0.4404], ["O", 0.7171, 0.0854, 0.5435], ["O", 0.2088, 0.6843, 0.0638], ["O", 0.8464, 0.6605, 0.0039], ["O", 0.7561, 0.7515, 0.269], ["O", 0.1619, 0.0673, 0.5686]]}, "structure_after_r2scan": {"lattice_angstrom": [[11.745, -0.128, 0.314], [-0.128, 10.843, 0.259], [0.314, 0.259, 11.076]], "sites_fractional": [["O", 0.2608, 0.8628, 0.4965], ["Ta", 0.9543, 0.9825, 0.9627], ["Zr", 0.7183, 0.7838, 0.0764], ["O", 0.5222, 0.0241, 0.8707], ["Ta", 0.5032, 0.628, 0.9552], ["O", 0.0564, 0.3018, 0.4585], ["O", 0.816, 0.8478, 0.4882], ["Ta", 0.4636, 0.9797, 0.0232], ["O", 0.4065, 0.6689, 0.5675], ["O", 0.664, 0.2064, 0.7741], ["Zr", 0.5539, 0.0284, 0.4822], ["O", 0.7906, 0.4506, 0.7374], ["O", 0.0566, 0.8493, 0.9922], ["O", 0.9325, 0.8697, 0.8168], ["O", 0.2971, 0.9765, 0.0371], ["Zr", 0.2332, 0.8426, 0.9151], ["O", 0.3242, 0.1608, 0.7138], ["O", 0.522, 0.6567, 0.3516], ["Zr", 0.2878, 0.988, 0.6503], ["O", 0.4819, 0.0092, 0.6588], ["O", 0.927, 0.3112, 0.9463], ["Ta", 0.3749, 0.7577, 0.4311], ["O", 0.4394, 0.8095, 0.9708], ["O", 0.0535, 0.4799, 0.0767], ["O", 0.3027, 0.71, 0.2913], ["O", 0.5583, 0.147, 0.3179], ["O", 0.1169, 0.5277, 0.3843], ["O", 0.8947, 0.2433, 0.6607], ["O", 0.4866, 0.8791, 0.3929], ["O", 0.4815, 0.454, 0.0974], ["Zr", 0.5534, 0.8531, 0.756], ["Zr", 0.2553, 0.3048, 0.8003], ["Zr", 0.4996, 0.1847, 0.7255], ["O", 0.496, 0.3898, 0.3415], ["O", 0.1809, 0.9717, 0.7988], ["O", 0.3288, 0.4466, 0.7183], ["O", 0.9095, 0.022, 0.6084], ["Zr", 0.3231, 0.625, 0.7389], ["O", 0.0909, 0.7511, 0.3694], ["Ta", 0.4111, 0.2543, 0.4183], ["O", 0.9444, 0.5555, 0.8567], ["O", 0.6567, 0.7524, 0.9058], ["O", 0.686, 0.9545, 0.3497], ["O", 0.9788, 0.5012, 0.6128], ["O", 0.0003, 0.6709, 0.185], ["Zr", 0.6472, 0.76, 0.4293], ["Ta", 0.8045, 0.5066, 0.5628], ["O", 0.3181, 0.2349, 0.2738], ["O", 0.1947, 0.6196, 0.6085], ["Zr", 0.2542, 0.1387, 0.1368], ["Ta", 0.0662, 0.317, 0.0243], ["O", 0.36, 0.5737, 0.926], ["Zr", 0.0327, 0.647, 0.9818], ["Zr", 0.9645, 0.3827, 0.7768], ["O", 0.5965, 0.846, 0.5788], ["Ta", 0.1748, 0.6343, 0.2279], ["O", 0.5976, 0.9512, 0.1196], ["O", 0.7849, 0.3746, 0.4856], ["Zr", 0.7731, 0.5947, 0.8571], ["O", 0.1953, 0.008, 0.2639], ["O", 0.9896, 0.0904, 0.4146], ["O", 0.2879, 0.3381, 0.4761], ["O", 0.726, 0.9401, 0.7345], ["O", 0.6223, 0.497, 0.9204], ["Zr", 0.5444, 0.3233, 0.9993], ["Ta", 0.8349, 0.022, 0.4208], ["O", 0.1682, 0.6843, 0.8479], ["O", 0.0371, 0.112, 0.0209], ["Ta", 0.8811, 0.842, 0.6671], ["O", 0.948, 0.9117, 0.308], ["O", 0.6982, 0.4944, 0.226], ["Zr", 0.1814, 0.3542, 0.331], ["Ta", 0.5542, 0.5251, 0.2411], ["O", 0.2476, 0.4863, 0.2087], ["Ta", 0.0312, 0.1786, 0.5731], ["Ta", 0.0701, 0.6241, 0.5225], ["Ta", 0.7822, 0.1099, 0.7185], ["O", 0.3505, 0.8338, 0.7544], ["O", 0.1156, 0.2594, 0.1889], ["O", 0.5211, 0.234, 0.5505], ["O", 0.5679, 0.6731, 0.1121], ["Ta", 0.6686, 0.0951, 0.2076], ["O", 0.682, 0.6052, 0.5165], ["O", 0.796, 0.694, 0.7004], ["Zr", 0.1115, 0.9446, 0.4028], ["O", 0.4461, 0.2923, 0.8635], ["O", 0.869, 0.0883, 0.8532], ["O", 0.0156, 0.7842, 0.5875], ["O", 0.1166, 0.403, 0.8661], ["Ta", 0.9165, 0.7404, 0.3097], ["O", 0.5074, 0.6695, 0.7782], ["O", 0.3819, 0.0805, 0.4699], ["O", 0.4369, 0.1459, 0.078], ["O", 0.1057, 0.2578, 0.7006], ["O", 0.2252, 0.2514, 0.9839], ["O", 0.827, 0.9393, 0.0675], ["O", 0.8073, 0.13, 0.2752], ["O", 0.6605, 0.215, 0.0805], ["O", 0.9033, 0.6207, 0.4398], ["O", 0.7227, 0.0934, 0.5326], ["O", 0.1976, 0.7048, 0.0731], ["O", 0.8411, 0.6794, 0.0106], ["O", 0.7637, 0.7441, 0.2603], ["O", 0.1472, 0.0533, 0.556]]}, "run_times": ["r²SCAN and HSE06 on the channel's crystal in our DFT code (8 atoms): 8 s on 16 vCPUs (Intel Xeon).", "melt, quench and vibrations of the glass with PET-MAD, 6 runs (104 atoms): 978 to 2,252 s each on 4 vCPUs (AMD EPYC, Intel Xeon).", "r²SCAN relaxation of the glass in our DFT code, 6 runs (104 atoms): 138 to 628 s each on 16 vCPUs (AMD EPYC, Intel Xeon).", "levels of the glass in our DFT code, once with HSE06 and twice with dielectric-dependent PBE0, 6 runs (104 atoms): 210 to 450 s each on 16 vCPUs (AMD EPYC).", "melt and quench of the insulator on the channel with PET-MAD, 10 runs (271 atoms): 586 to 1,545 s each on 16 vCPUs (AMD EPYC, Intel Xeon).", "r²SCAN relaxation of the stack in our DFT code, 10 runs (367 atoms): 159 to 639 s each on 16 vCPUs (AMD EPYC, Intel Xeon)."]}